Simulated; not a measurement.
{"formula": "Sr3O(CO4)", "space_group": "I4/mcm", "property": "Seebeck coefficient against doping and temperature", "of": {"carriers": "electrons"}, "method": {"name": "Boltzmann equation at a constant relaxation time, on HSE06's bands with spin–orbit coupling, as our own script fitted them to its levels and r²SCAN's", "program": "The DFT code and BoltzTraP2 26.3.1", "known_error": "In our only tests with gaps over 1 eV in r²SCAN, on three oxides and TiCoSb, whose gaps reach 2.2 eV, it fell short of all 14 measured coefficients, typically by a third."}, "notes": ["BoltzTraP2 interpolated the bands from 116 k-points that symmetry leaves distinct, and misses further points near the edges by about 2 meV.", "Each mass is that of one parabolic band with as many electrons and the same conductivity or Seebeck coefficient.", "The values without an axis are for grains of all orientations side by side.", "While one sign of carrier conducts, the coefficient depends on how the relaxation time changes with energy, and not on its length. The second set of values has scattering in proportion to the density of states, which in doped crystals missed measurements by more, nearly always falling short, and sometimes had the wrong sign.", "Doping only moves the Fermi level in the static crystal's bands, which is crude at 10²¹ per cm³. Phonon drag and polarons are left out, and whether the crystal can be so doped or so heated isn't calculated.", "The remaining notes are on the crystal's structure and ground state.", "The gap in r²SCAN is typically 20 to 30% too narrow, by our tests."], "caution": "Some of these results are doubtful; see the notes after them.", "structure": {"cell": {"a": 6.816, "c": 10.023}, "sites": [["Sr", "4a", 0, 0, 0.25], ["Sr", "8h", 0.1814, 0.6814, 0], ["C", "4b", 0, 0.5, 0.25], ["O", "4c", 0, 0, 0], ["O", "16l", 0.1182, 0.6182, 0.3328]], "relaxed_in": "r²SCAN", "starting_structure": "a guess, made by putting other elements into a known structure and scaling its cell"}, "values": {"net_doping_per_cm3": [1e+18, 1e+19, 1e+20, 1e+21], "seebeck_coefficient_microvolt_per_K": {"300 K": [-724, -526, -329, -138], "600 K": [-780, -582, -383, -183], "900 K": [-804, -605, -406, -205]}, "seebeck_coefficient_with_scattering_by_density_of_states_microvolt_per_K": {"300 K": [-633, -437, -257, -130], "600 K": [-755, -557, -361, -174], "900 K": [-793, -595, -397, -200]}, "seebeck_coefficient_by_axis_microvolt_per_K": {"a": {"300 K": [-728, -530, -335, -148], "600 K": [-789, -591, -392, -192], "900 K": [-813, -614, -416, -214]}, "c": {"300 K": [-721, -523, -326, -132], "600 K": [-774, -576, -377, -177], "900 K": [-797, -599, -400, -198]}}, "conductivity_over_relaxation_time_1e18_per_ohm_m_s": {"300 K": [0.015, 0.15, 1.5, 15], "600 K": [0.015, 0.14, 1.4, 14], "900 K": [0.013, 0.13, 1.3, 13]}, "conductivity_over_relaxation_time_by_axis_1e18_per_ohm_m_s": {"a": {"300 K": [0.0086, 0.085, 0.85, 8.5], "600 K": [0.0086, 0.086, 0.86, 8.6], "900 K": [0.0082, 0.082, 0.82, 8.1]}, "c": {"300 K": [0.029, 0.29, 2.9, 28], "600 K": [0.026, 0.26, 2.6, 25], "900 K": [0.023, 0.23, 2.3, 22]}}, "fermi_level_above_the_conduction_band_bottom_eV": {"300 K": [-0.14, -0.08, -0.02, 0.06], "600 K": [-0.35, -0.23, -0.1, 0.03], "900 K": [-0.56, -0.38, -0.2, -0.01]}, "conductivity_mass_in_electron_masses": {"300 K": [1.8, 1.8, 1.8, 1.9], "600 K": [1.9, 1.9, 1.9, 2.0], "900 K": [2.1, 2.1, 2.1, 2.2]}, "seebeck_mass_in_electron_masses": {"300 K": [6.0, 6.0, 6.0, 5.4], "600 K": [4.6, 4.6, 4.6, 4.1], "900 K": [3.7, 3.7, 3.6, 3.3]}, "highest_power_factor_over_relaxation_time_1e10_W_per_m_K2_s": {"300 K": 29, "600 K": 48, "900 K": 54}, "doping_at_that_power_factor_per_cm3": {"300 K": 7e+20, "600 K": 1e+21, "900 K": 1e+21}, "seebeck_coefficient_at_that_power_factor_microvolt_per_K": {"300 K": -167, "600 K": -183, "900 K": -205}, "gap_of_these_bands_eV": 6.57}, "ground_state": {"method": "r²SCAN", "program": "dft", "energy_above_hull_meV_per_atom": 71, "magnetic_order": "none"}, "notes_on_the_results": {"notes": ["The bands are r²SCAN's, corrected by a fit to HSE06's own levels at 35 k-points. Near the edges the fit misses a point that is left out of it by about 4 meV, on average.", "The bands have a gap of 6.57 eV, against a gap of 5.47 eV in r²SCAN with spin–orbit coupling.", "Within 0.3 eV of their bottom, the conduction bands have minima at Γ (one valley, shared by 2 bands), at the zone-boundary point k = (0, 0, 1) (one valley, 0.03 eV higher) and at Γ (one valley, 0.26 eV higher). Here k is in the reciprocal axes of the conventional cell. Valleys with a barrier of under 15 meV between them count as one.", "The highest power factor is sought among the dopings of 10¹⁷ to 10²¹ per cm³ that give the coefficient the carriers' own sign, and leave the Fermi level within 0.5 eV of the gap. At 600 and 900 K it is still rising at one of those limits."]}, "run_times": {"this_property": ["r²SCAN+SOC single point with band energies, 5 runs (18 atoms, 75 k-points): from 6 s (bands at 5 k-points) to 42 s (bands at 56 k-points) on 16 vCPUs (Intel Xeon), summing to 1.8 min.", "Gaussian-process model of a hybrid's correction to the bands, 3 runs: 1 to 2 s each on 4 vCPUs (AMD EPYC), summing to 4 s.", "HSE06+SOC single point with band energies, 2 runs (18 atoms, 16 k-points, light settings): 2.0 min (bands at 12 k-points) and 2.1 min (bands at 18 k-points) on 16 vCPUs (Intel Xeon).", "BoltzTraP2, band interpolation and Boltzmann transport (18 atoms, 16 bands, 116 irreducible k-points): 8 s on 4 vCPUs (AMD EPYC).", "BoltzTraP2, band interpolation and search for valleys (18 atoms, 16 bands, 116 irreducible k-points): 4 s on 4 vCPUs (AMD EPYC).", "Together these used 96 vCPU-minutes."]}}